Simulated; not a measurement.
{"formula": "C6H12O14P2Zn", "space_group": "P-1", "property": "band gap", "method": {"name": "HSE06, without phonons or spin–orbit coupling, but for the values that name the coupling", "program": "dft"}, "notes": ["Coordinates of k are in the reciprocal axes of the conventional cell."], "values": {"band_gap_eV": 4.74, "gap_type": "direct", "valence_top_at": "zone-boundary point k = (0.5, 0.5, 0.5)", "conduction_bottom_at": "zone-boundary point k = (0.5, 0.5, 0.5)", "least_direct_gap_eV": 4.74, "band_gap_with_spin_orbit_eV": 4.74}, "structure": {"cell": {"a": 5.066, "b": 5.31, "c": 11.747, "alpha": 86.73, "beta": 88.59, "gamma": 86.29}, "sites": [["Zn", "1a", 0, 0, 0], ["H", "2i", 0.0571, 0.9942, 0.3998], ["H", "2i", 0.2112, 0.1564, 0.7982], ["H", "2i", 0.2983, 0.0616, 0.2826], ["H", "2i", 0.3796, 0.7568, 0.8346], ["H", "2i", 0.4385, 0.1254, 0.8879], ["H", "2i", 0.4499, 0.3049, 0.5545], ["C", "2i", -0.0174, 0.6423, 0.6751], ["C", "2i", 0.1328, 0.1252, 0.3355], ["C", "2i", 0.2102, 0.5696, 0.5992], ["P", "2i", 0.2674, 0.4942, 0.1348], ["O", "2i", 0.0861, 0.5485, 0.2485], ["O", "2i", 0.1603, 0.2888, 0.0732], ["O", "2i", 0.2801, 0.7552, 0.078], ["O", "2i", 0.281, 0.045, 0.8605], ["O", "2i", 0.2964, 0.3313, 0.6101], ["O", "2i", 0.3036, 0.7259, 0.5309], ["O", "2i", 0.4504, 0.5826, 0.8177]], "relaxed_in": "r²SCAN+rVV10", "starting_structure": "a measured one from the Crystallography Open Database"}, "ground_state": {"method": "r²SCAN+rVV10", "program": "dft", "energy_above_hull_meV_per_atom": 133, "band_gap_eV": 3.73, "magnetic_order": "none"}, "notes_on_the_results": {"notes": ["The conduction bands are as low at a point near k = (0.52, 0.37, −0.1), to within 0.01 eV.", "Spin–orbit coupling doesn't change the gap in r²SCAN on this structure, and so is taken not to change HSE06's.", "The remaining notes are on the crystal's structure and ground state.", "Its volume ends 6% smaller than in the measured structure from which it began. The calculation leaves out thermal and zero-point expansion."], "on_the_method": {"known_error": "In our tests on crystals other than halides to which it gave 4 to 6 eV, HSE06 missed 14 measured band gaps by 0.4 eV on average, nearly always too narrow, and 28 edges of absorption by as much, either way."}}, "run_times": {"this_property": ["HSE06 single point with band energies (35 atoms, 16 k-points, bands at 5 k-points): 29 s on 16 vCPUs (AMD EPYC).", "r²SCAN single point, 2 runs (35 atoms): 8 s (32 k-points) and 17 s (128 k-points) on 16 vCPUs (AMD EPYC).", "r²SCAN single point with band energies, 3 runs (35 atoms, 32 k-points): from 11 s (bands at 38 k-points) to 27 s (bands at 134 k-points) on 16 vCPUs (AMD EPYC), summing to 50 s.", "r²SCAN+SOC single point with band energies (35 atoms, 32 k-points, with a search for the band edges over many further k-points): 44 s on 16 vCPUs (AMD EPYC).", "Together these used 39 vCPU-minutes.", "Of these, the runs added for a study of the band edges with spin–orbit coupling (methods run: r²SCAN, r²SCAN+SOC) used 32 vCPU-minutes.", "A calculation may also rest on runs that weren't added for it."]}}